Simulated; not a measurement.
{"formula": "ZnSnP2", "space_group": "I-42d", "property": "the elastic constants, and the bulk, shear and Young's moduli", "method": {"name": "small strains, starting from the crystal as relaxed in revPBE", "program": "our DFT code", "run_in": "revPBE", "as_run": ["Our DFT code strained the relaxed crystal, in revPBE."], "in_general": "The cell is strained slightly along each independent direction, its atoms are relaxed, and the elastic constants are read from the stresses, in the ground state's own method and magnetic order. The moduli are Hill's means for a dense polycrystal at 0 K. They say how a perfect crystal gives at first, and nothing of when it yields or breaks. Our DFT code, VASP or ABINIT gives the forces and stresses, and our own scripts fit the constants to them. Outside our DFT code they also relax the atoms, and they correct VASP's stress for its cutoff."}, "notes": ["Our DFT code strained the relaxed crystal, in revPBE."], "structure": {"cell": {"a": 5.744, "c": 11.509}, "sites": [["Zn", "4a", 0, 0, 0], ["Sn", "4b", 0, 0, 0.5], ["P", "8d", 0.2293, 0.25, 0.125]], "relaxed_in": "revPBE", "starting_structure": "a calculated one from the Materials Project"}, "values": {"bulk_modulus_in_GPa": 61, "shear_modulus_in_GPa": 38, "Young's_modulus_in_GPa": 94}, "notes_on_the_results": {"notes": ["Elastic constants in GPa (atoms relaxed under strains of about 1%, x along a and y in the plane of a and b): C₁₁ = 94.3, C₁₂ = 43.2, C₁₃ = 43.4, C₃₃ = 96.6, C₄₄ = 49.2, C₆₆ = 48.9.", "A polycrystal, by Hill's mean: bulk modulus 60.6 GPa, shear modulus 38.0 GPa, Young's modulus 94.2 GPa, Poisson's ratio 0.24."]}, "run_times": {"this_calculation": ["Our DFT code, revPBE relaxation in a fixed cell for the elastic constants, 2 runs (8 atoms, 245 k-points, 5 steps): 17 to 19 s each on 16 vCPUs (AMD EPYC).", "Our DFT code, revPBE relaxation in a fixed cell for the elastic constants, 2 runs (8 atoms, 245 k-points, 6 steps): 42 to 96 s each on 4 vCPUs.", "Together these used 19 vCPU-minutes."]}}